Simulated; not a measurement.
{"formula": "Zr2TiZnC", "space_group": "P4/mmm", "property": "orbital make-up of the electronic states", "method": {"name": "r²SCAN, with Löwdin's projections of the states", "program": "our DFT code", "known_error": "In our tests on 61 crystals, our DFT code and VASP agreed within 0.05 eV on a centre and 1 point on a share nine times in ten, but another choice of orbitals often changes a share by 10 to 60% of itself, and typically moves a centre by 0.1 eV, or by 0.3 for an early metal's d and 0.7 for a metal's p."}, "notes": ["Our DFT code projects the states on free atoms' orbitals, made orthogonal by Löwdin's method, and our own script averages over energy, so counts and shares are approximate.", "A shell's centre is the mean energy of the middle 80% of its filled states, over all its element's atoms, and its marks are the means around their 10% and 90% points. Its count includes its share of the bonds, so a formally empty shell has one too.", "In our tests against measurement (in arXiv:1505.05245 and arXiv:2007.11150), r²SCAN put the d states of Zn and Cd 1.6 to 3.2 eV too high.", "Energies are from the Fermi level, and states are counted down to −17 eV. A shell may have gaps between its marks, so its centre is a mean and needn't be a level. Weight in a distant band can pull a mark far out, and the centre too.", "Densities of states are of both spins, and are converged to about 5%, except beside narrow peaks and in dips. Those at the Fermi level are averaged over about 0.1 eV, so beside a steep edge they take in its tail.", "The rest of the states lies in shells that aren't named, such as most elements' outer s, or in no orbital, as between the atoms. Most metals' empty p shells aren't projected on, so their neighbours' counts and shares take in part of that weight."], "caution": "The crystal's structure or ground state is in some doubt; see the notes after the results.", "values": {"filled_shells": {"Zr 4d": {"electrons_per_atom": 3.2, "centre_eV": -2.14, "lower_mark_eV": -6.0, "upper_mark_eV": -0.6}, "Ti 3d": {"electrons_per_atom": 2.8, "centre_eV": -1.81, "lower_mark_eV": -5.2, "upper_mark_eV": -0.4}, "Zn 3d": {"electrons_per_atom": 9.9, "centre_eV": -6.83, "lower_mark_eV": -6.9, "upper_mark_eV": -6.8}, "C 2p": {"electrons_per_atom": 3.4, "centre_eV": -3.49, "lower_mark_eV": -5.1, "upper_mark_eV": -1.9}}, "states_at_the_fermi_level_per_eV_per_atom": 0.33, "mean_states_per_eV_per_atom_in_ranges_from_the_fermi_level": {"−1.5 to 0 eV": 0.74, "−0.3 to 0 eV": 0.33, "0 to 0.3 eV": 0.63, "0 to 1.5 eV": 0.74}, "shares_at_the_fermi_level_percent": {"Ti 3d": 48, "Zr 4d": 45, "C 2p": 2, "Zn 3d": 1, "the rest": 5}, "states_at_the_fermi_level_per_eV_per_atom_of_its_element": {"Zr 4d": 0.37, "Ti 3d": 0.79, "Zn 3d": 0.011, "C 2p": 0.035}}, "structure": {"cell": {"a": 4.513, "c": 4.172}, "sites": [["Zr", "2e", 0, 0.5, 0.5], ["Ti", "1a", 0, 0, 0], ["Zn", "1c", 0.5, 0.5, 0], ["C", "1b", 0, 0, 0.5]], "relaxed_in": "r²SCAN", "starting_structure": "a calculated one from the Alexandria database"}, "ground_state": {"method": "r²SCAN", "program": "our DFT code", "energy_above_hull_meV_per_atom": 73, "magnetic_order": "antiferromagnetic"}, "notes_on_the_results": {"notes": ["Within 1.5 eV of the Fermi level the density of states, per eV and atom and averaged over about 0.1 eV, is highest (1.20) at −1.30 eV. It stays above half of that from −1.68 to −0.63 eV, which reaches beyond those 1.5 eV. Within 1.5 eV of the Fermi level it is lowest (0.28) at −0.10 eV.", "The remaining notes are on the crystal's structure and ground state.", "Only some starts reach its moments, and DFT often gives such a metal moments that the real one lacks, so this one's may not be real."]}, "run_times": {"this_property": ["Our DFT code, r²SCAN single point with density of states (10 atoms, 8×8×8 k-mesh, 15×15×15 k-mesh for the density of states, spin-polarised): 96 s on 16 vCPUs (Intel Xeon)."]}}